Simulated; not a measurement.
{"formula": "V5Ge3", "space_group": "I4/mcm", "property": "relaxed structure and ground state", "method": {"name": "BLYP", "program": "dft", "in_general": "The crystal is relaxed with density functional theory in a plane-wave PAW code, using BLYP, a GGA functional, with spin. DFT starts from a learned potential's guess (PET-MAD or PET-OMat) where that lies near the starting structure, and from the starting structure too where the guess goes far. A few collinear magnetic orders are tried wherever a moment survives, and the relaxation keeps the starting symmetry unless such an order lowers it. All this is at 0 K, for perfectly ordered crystals, without zero-point energy, spin–orbit coupling, a Hubbard U or long-range dispersion forces."}, "values": {"volume_Å3_per_atom": 14.47, "density_g_per_cm3": 6.78, "formation_energy_eV_per_atom": -0.197, "band_gap_eV": 0.0, "magnetic_order": "none"}, "structure": {"cell": {"a": 9.699, "c": 4.923}, "sites": [["V", "4b", 0, 0.5, 0.25], ["V", "16k", 0.0757, 0.2302, 0], ["Ge", "4a", 0, 0, 0.25], ["Ge", "8h", 0.1654, 0.6654, 0]], "relaxed_in": "BLYP", "starting_structure": "a calculated one from the Materials Project", "before_relaxation": {"space_group": "I4/mcm", "cell": {"a": 9.576, "c": 4.853}, "sites": [["V", "4b", 0, 0.5, 0.25], ["V", "16k", 0.0749, 0.2286, 0], ["Ge", "4a", 0, 0, 0.25], ["Ge", "8h", 0.1664, 0.6664, 0]]}}, "notes_on_the_results": {"notes": ["Relaxed V₅Ge₃: space group I4/mcm, 16 atoms in the primitive cell, 14.47 Å³ per atom, 6.78 g/cm³", "Neighbours: V1 has 10 V (2 at 2.46 and 8 at 2.98 Å) and 4 Ge at 2.58 Å. V2 has 6 Ge at 2.55 to 2.80 Å and 9 V at 2.66 to 3.32 Å. Ge1 has 2 Ge at 2.46 Å and 8 V at 2.65 Å. Ge2 has 10 V at 2.55 to 2.80 Å.", "Formation energy: −0.197 eV per atom, from bcc V (space group Im-3m) and Ge (space group Fd-3m).", "Magnetism: no moments. No lower state came from starting with parallel or opposed spins.", "Band gap (BLYP): none, so it is a metal. The density of states at the Fermi level, averaged over about 0.1 eV, is 0.71 per eV per atom."]}, "run_times": {"this_calculation": ["BLYP single point, 13 runs (16 atoms): from 9 s (45 k-points, spin-polarised) to 42 s (160 k-points, spin-polarised, light settings) on 4 vCPUs (AMD EPYC), summing to 4.8 min.", "BLYP single point, 3 runs (32 atoms, 80 k-points, spin-polarised, light settings): 17 to 34 s each on 16 vCPUs (AMD EPYC), summing to 71 s.", "BLYP relaxation (16 atoms, 160 k-points, 6 steps): 25 s on 4 vCPUs (AMD EPYC).", "BLYP single point with band energies (16 atoms, 180 k-points, bands at 129 k-points): 27 s on 16 vCPUs (AMD EPYC).", "Together these used 47 vCPU-minutes."]}}